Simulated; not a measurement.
{"formula": "La4IrSi3", "space_group": "Pmm2", "property": "magnetic moments under pressure", "method": {"name": "r²SCAN, from cells of slightly less and more volume with the shape and atoms relaxed, at 0 K", "program": "dft", "known_error": "In our tests of r²SCAN on three strongly magnetic metals, the net moment's fall with pressure was within 12% of the measured one in two of them, but three times too small in YFe₂, and in 29 crystals whose d ln m/d ln V was 1 or more, another meta-GGA found no magnetic order in half, and typically differed by a factor of two in the rest."}, "notes": ["The values leave out spin–orbit coupling.", "The remaining notes are on the crystal's structure and ground state.", "r²SCAN can give a metal moments that are too large, or that the real one lacks, and can choose the wrong order."], "caution": "The crystal's structure or ground state is in some doubt; see the notes after the results.", "structure": {"cell": {"a": 4.038, "b": 4.484, "c": 11.328}, "sites": [["La", "1a", 0, 0, 0], ["La", "1b", 0, 0.5, 0.4957], ["La", "1c", 0.5, 0, 0.7085], ["La", "1d", 0.5, 0.5, 0.2198], ["Ir", "1a", 0, 0, 0.2834], ["Si", "1b", 0, 0.5, 0.7886], ["Si", "1c", 0.5, 0, 0.4109], ["Si", "1d", 0.5, 0.5, 0.9172]], "relaxed_in": "r²SCAN", "starting_structure": "a calculated one from the Alexandria database"}, "values": {"log_moment_slope_with_log_volume": 2.75, "hydrostatic_bulk_modulus_GPa": 68.4}, "ground_state": {"method": "r²SCAN", "program": "dft", "energy_above_hull_meV_per_atom": 72, "magnetic_order": "ferromagnetic", "kind_of_order_is_decided_in_this_method": false}, "notes_on_the_results": {"notes": ["With 2% less and more volume (steps of 0.02 in ln V), and the shape and atoms relaxed, in the same magnetic order, the pressure changes by +1.43 and −1.31 GPa, which is a bulk modulus of 68.4 GPa. Each 1% of volume changes a by 0.16%, b by 0.30% and c by 0.54%.", "The integral of the spin density's size, which is 0.14 μB per atom, changes by −5.50% when squeezed and by +5.49% when stretched, so d ln m/d ln V is 2.75. The net moment changes by −0.067 and +0.063 μB per formula unit.", "The remaining notes are on the crystal's structure and ground state.", "The magnetic order is undecided, since the lowest states are too close to rank with confidence."]}, "run_times": {"this_property": ["r²SCAN relaxation in a fixed cell, 6 runs (8 atoms, 432 k-points, spin-polarised): from 41 s (3 steps) to 2.3 min (5 steps) on 16 vCPUs, summing to 7.2 min."]}}